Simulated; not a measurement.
{"formula": "KNaHgSe2", "space_group": "P2/c", "property": "band gap", "method": {"name": "HSE06, without phonons or spin–orbit coupling, but for the values that name the coupling", "program": "dft", "known_error": "In our tests on 150 semiconductors to which it gave 1 to 4 eV, HSE06 missed the measured gap by 0.3 eV on average, and was up to about 1 eV too narrow in ionic ones."}, "notes": ["The change that spin–orbit coupling makes to the gap is from HSE06 made self-consistent with it.", "Coordinates of k are in the reciprocal axes of the conventional cell."], "structure": {"cell": {"a": 7.539, "b": 5.762, "c": 7.329, "beta": 104.52}, "sites": [["K", "2e", 0, 0.2916, 0.25], ["Na", "2f", 0.5, 0.9968, 0.25], ["Hg", "2b", 0.5, 0.5, 0], ["Se", "4g", 0.2452, 0.2267, 0.9327]], "relaxed_in": "r²SCAN+rVV10", "starting_structure": "a calculated one from the Alexandria database"}, "values": {"band_gap_eV": 2.61, "gap_type": "indirect", "valence_top_at": "zone-boundary point k = (0.5, 0, 0)", "conduction_bottom_at": "Γ", "least_direct_gap_eV": 2.8, "least_direct_gap_at": "Γ", "band_gap_with_spin_orbit_eV": 2.6, "least_direct_gap_with_spin_orbit_eV": 2.77}, "ground_state": {"method": "r²SCAN+rVV10", "program": "dft", "energy_above_hull_meV_per_atom": 15, "band_gap_eV": 2.03, "band_gap_with_spin_orbit_eV": 2.02, "magnetic_order": "none"}, "run_times": {"this_property": ["HSE06 single point with band energies (10 atoms, 36 k-points, bands at 8 k-points): 28 s on 16 vCPUs (Intel Xeon).", "HSE06 single point (10 atoms, 18 k-points): 10 s on 16 vCPUs (Intel Xeon).", "HSE06+SOC single point (10 atoms, 18 k-points): 94 s on 16 vCPUs (Intel Xeon).", "Together these used 35 vCPU-minutes."]}}